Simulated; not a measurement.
{"formula": "Mg30CoSnO32", "space_group": "P4/mmm", "property": "orbital make-up of the electronic states", "method": {"name": "r²SCAN+U (U = 2.3 eV on Co), with Löwdin's projections of the states", "program": "our DFT code", "known_error": "In our tests on eleven compounds of Cr to Ni, VASP's U, which acts on other orbitals than our DFT code's, gave the d states 1 to 9 points more of the valence edge, in one made the lowest empty state another band's, and moved the d states' centre up by up to 0.4 eV and the anion's p down by up to 0.6 in the five where those were compared, while another choice of orbitals often changes a share by 10 to 60% of itself."}, "notes": ["Our DFT code projects the states on free atoms' orbitals, made orthogonal by Löwdin's method, and our own script averages over energy, so counts and shares are approximate.", "A shell's centre is the mean energy of the middle 80% of its filled states, over all its element's atoms, and its marks are the means around their 10% and 90% points. Its count includes its share of the bonds, so a formally empty shell has one too.", "What a shell has below the lowest energy that is counted, as in the 2s bands of N, O and F, is left out, so its count can be short.", "Energies are from the valence-band top, and states are counted down to −12 eV, or −17 for Sn 5s. A shell may have gaps between its marks, so its centre is a mean and needn't be a level. Weight in a distant band can pull a mark far out, and the centre too.", "The U lowers the filled states of the shell that it acts on and raises the empty ones, so these figures depend on its size.", "The shares of the highest filled and the lowest empty state are means over any states that are degenerate with them. Those within 0.3 eV can differ, since a flatter band nearby can outweigh that state.", "The rest of the states lies in shells that aren't named, such as most elements' outer s, or in no orbital, as between the atoms. Most metals' empty p shells aren't projected on, so their neighbours' counts and shares take in part of that weight.", "These states are calculated without spin–orbit coupling, which would split Sn 5p.", "The remaining notes are on the crystal's structure and ground state.", "In our tests on oxides, the gap in r²SCAN with a U missed measured ones by 0.5 eV on average, and was about as often too wide as too narrow.", "r²SCAN+U can choose the wrong magnetic order, or give one to a crystal that really has none."], "caution": "The crystal's structure or ground state is in some doubt; see the notes after the results.", "structure": {"cell": {"a": 8.502, "c": 8.491}, "sites": [["Mg", "1a", 0, 0, 0], ["Mg", "1b", 0, 0, 0.5], ["Mg", "2e", 0, 0.5, 0.5], ["Mg", "2f", 0, 0.5, 0], ["Mg", "4j", 0.25, 0.25, 0], ["Mg", "4k", 0.2456, 0.2456, 0.5], ["Mg", "8s", 0.2495, 0, 0.2493], ["Mg", "8t", 0.2451, 0.5, 0.2454], ["Co", "1c", 0.5, 0.5, 0], ["Sn", "1d", 0.5, 0.5, 0.5], ["O", "2g", 0, 0, 0.2492], ["O", "2h", 0.5, 0.5, 0.2314], ["O", "4i", 0, 0.5, 0.2472], ["O", "4l", 0.2487, 0, 0], ["O", "4m", 0.2466, 0, 0.5], ["O", "4n", 0.2426, 0.5, 0], ["O", "4o", 0.2297, 0.5, 0.5], ["O", "8r", 0.2505, 0.2505, 0.2502]], "relaxed_in": "r²SCAN+U (U = 2.3 eV on Co)", "starting_structure": "a calculated one from the Materials Project"}, "values": {"filled_shells": {"Co 3d": {"electrons_per_atom": 7.2, "centre_eV": -4.55, "lower_mark_eV": -7.5, "upper_mark_eV": -2.4}, "Sn 5s": {"electrons_per_atom": 1.7, "centre_eV": -4.84, "lower_mark_eV": -9.6, "upper_mark_eV": 0.0}, "Sn 5p": {"electrons_per_atom": 1.1, "centre_eV": -6.83, "lower_mark_eV": -7.8, "upper_mark_eV": -4.8}, "O 2p": {"electrons_per_atom": 5.5, "centre_eV": -5.23, "lower_mark_eV": -7.2, "upper_mark_eV": -3.9}}, "shares_within_0.3_eV_of_the_valence_band_top_percent": {"O 2p": 45, "Sn 5s": 39, "Co 3d": 4, "the rest": 12}, "shares_within_0.3_eV_of_the_conduction_band_bottom_percent": {"Co 3d": 92, "O 2p": 5, "Sn 5p": 1, "the rest": 2}, "shares_of_the_highest_filled_state_percent": {"O 2p": 48, "Sn 5s": 38, "Co 3d": 2, "the rest": 12}, "shares_of_the_lowest_empty_state_percent": {"Co 3d": 91, "O 2p": 5, "Sn 5p": 1, "the rest": 3}}, "ground_state": {"method": "r²SCAN+U", "program": "our DFT code", "energy_above_hull_meV_per_atom": 71, "magnetic_order": "antiferromagnetic"}, "notes_on_the_results": {"notes": ["The remaining notes are on the crystal's structure and ground state.", "The lowest calculated mixture of competing phases rests on the fitted energy of Co, with which that metal's compounds are usually off by 0.1 eV for each of its atoms, and seldom by over 0.3. Alloys and other metal-rich compounds of Co are left out in r²SCAN+U, and one of them might lower the mixture.", "The electrons with a U may settle in several states, and this is the lowest that a search found in this cell."]}, "run_times": {"this_property": ["Our DFT code, r²SCAN+U single point with density of states (128 atoms, 3×3×3 k-mesh, 7×7×7 k-mesh for the density of states, spin-polarised): 28 min on 16 vCPUs (Intel Xeon)."]}}